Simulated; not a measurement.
{"formula": "Zr2CSb", "space_group": "P6_3/mmc", "property": "Mössbauer parameters", "of": {"nucleus": "121Sb"}, "method": {"name": "r²SCAN", "program": "dft", "known_error": "In our tests its isomer shifts missed 16 measured ones by 0.5 mm/s on average, and its quadrupole couplings missed 83 measured ones of various elements, three of them Sb's, by 10% in the median."}, "notes": ["The parameters are for atoms at rest. Velocities are for the γ ray of 37.13 keV. The coupling is eQVzz, for the ground level's tabulated quadrupole moment Q of −543 mb (Stone, IAEA, INDC(NDS)-0833, 2021).", "The isomer shift is against InSb, from the density at the nucleus by a straight line that is fitted to the measured shifts of 16 sites. In our tests that line put InSb itself at +0.47 mm/s, and not at zero. How well it ranks similar crystals hasn't been tested.", "Spin–orbit coupling is left out, which can move the gradients at and beside Sb. In our tests it moved some heavy elements' by next to nothing, and Bi's in Bi₂Se₃ by over half."], "structure": {"cell": {"a": 3.459, "c": 13.926}, "sites": [["Zr", "4f", "1/3", "2/3", 0.5876], ["C", "2a", 0, 0, 0], ["Sb", "2c", "1/3", "2/3", 0.25]], "relaxed_in": "r²SCAN", "starting_structure": "a calculated one, made by putting other elements into a structure from the Materials Project or the Crystallography Open Database and relaxing it with the learned potential PET-OMat"}, "values": {"sites": {"Sb": {"isomer_shift_mm_per_s": 0.3, "quadrupole_coupling_mm_per_s": 9.16, "Vzz_1e21_V_per_m2": -20.9, "asymmetry": 0, "Vzz_axis": "along c"}}}, "ground_state": {"method": "r²SCAN", "program": "dft", "energy_above_hull_meV_per_atom": 13, "magnetic_order": "none"}, "notes_on_the_results": {"notes": ["By Löwdin's projections, Sb's valence shell holds 1.59 s and 3.61 p electrons, of which the p orbital along the axis of Vzz holds 1.34 electrons, and the two across it 1.13 each on average. These counts move charge from anions to cations, so they compare only between sites with like neighbours, and to about 0.03 electron. In our tests such counts followed large changes of a gradient, but not always those of about 10%. In a few test crystals an s electron was worth about −19 mm/s of shift, and a p electron +1."]}, "run_times": {"this_property": ["r²SCAN single point with electric field gradients (8 atoms, 3,456 k-points): 10 s on 16 vCPUs (AMD EPYC).", "r²SCAN single point with electric field gradients (8 atoms, 1,620 k-points): 13 s on 4 vCPUs (AMD EPYC).", "r²SCAN single point (8 atoms, 784 k-points): 14 s on 4 vCPUs (AMD EPYC).", "Together these used 4.5 vCPU-minutes."]}}